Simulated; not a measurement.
{"material": "amorphous Sn₇Se₇₄S₁₉", "family": "selector and phase-change alloys", "design": {"base": "Se", "second": "Sn", "second_percent": 7, "third": "S", "third_percent": 19, "fourth": null, "fourth_percent": 0}, "nominal_atomic_percent": {"S": 19.0, "Se": 74.0, "Sn": 7.0}, "method": "One cell of this glass, which learned potentials quenched from the melt and DFT then relaxed. One cell's values scatter about the glass's. The melts were cooled under a load, which was chosen to bring six trial glasses near their measured densities. So fast a quench leaves more disorder than a real glass has, and the composition may really crystallise or unmix. VASP then calculated the cells in r²SCAN+rVV10 at one k-point, without spin. A cell counts as relaxed if no force is over 0.15 eV/Å. A learned potential proposes how the ions follow a strain or a field, and directions in which it slides are pinned. That can leave one cell's modulus a fifth too high. The moduli are Voigt's averages, an upper bound. Neighbours are counted within 0.4 Å of the sum of their covalent radii but not across four-membered rings, and their means are over the atoms. The mean bond length averages each kind of bond's median. The formation energy is from the elements' crystals and molecules, whose runs had their own cutoff and k-meshes, with no correction. The electrons' responses are plain r²SCAN's. The spectrum is of independent electrons on a finer mesh, with the empty bands raised by HSE06's shift. Tauc's line is fitted where α is 100,000 to 400,000 per cm. The index is at 1550 nm, from that spectrum alone. The index leaves out the defects' absorption, below the Tauc gap or under 0.25 eV in r²SCAN. A nearly gapless cell's index can be a fifth from the others'.", "check_against_measurements": {"summary": "Against measurements on chalcogenide films and glasses, this method's mean error, and its root-mean-square error in a change, were: density 3% low and 4% (32 cases, and 1 with no value); Young's modulus 14% low and 20% (32 cases); index 7% high and 11% (18 cases); dielectric constant κ 4% high and 24% (8 cases, and 2 with no value); Tauc gap 22% low and 29% (27 cases). Over amorphous materials of all sorts, they were 1% high and 2% for 50 bond lengths, and 1% high and 13% for 53 coordination numbers. Between like materials the Tauc gap did no better than predicting no change. There were too few cases to judge dielectric constant κ. No formation energy or thermal conductivity was compared.", "properties": {"density": {"bar": "met", "least_change_taken_as_resolved": "10%"}, "Young's modulus": {"bar": "missed, with an error in a change of 20%, against a bar of 13% and 44% for predicting no change", "least_change_taken_as_resolved": "22%"}, "refractive index": {"bar": "missed, with an error in a change of 11%, against a bar of 3.5% and 22% for predicting no change", "least_change_taken_as_resolved": "13%"}, "mean bond length": {"bar": "missed, with an error in a change of 2.7% among films, against a bar of 2% and 22% for predicting no change", "least_change_taken_as_resolved": "4%"}, "mean coordination number": {"bar": "missed, with an error in a change of 13% (15% among films), against a bar of 10% and 69% for predicting no change", "least_change_taken_as_resolved": "17%"}}, "failed": {"Tauc gap, between like materials": "an error in a change of 29%, against a bar of 9% and 24% for predicting no change"}}, "atoms_in_the_cell": {"S": 19, "Se": 74, "Sn": 7}, "density_g_per_cm3": 3.91, "youngs_modulus_gpa": 11.324, "mean_coordination": 2.16, "mean_bond_length_angstrom": 2.367, "formation_energy_ev_per_atom": 0.025, "static_dielectric_constant": 8.012, "refractive_index": 2.556, "tauc_gap_ev": 1.373, "bulk_modulus_gpa": 9.13, "shear_modulus_gpa": 4.378, "electronic_dielectric_constant": 6.37, "hse06_gap_between_levels_at_gamma_ev": 1.569, "failures": [], "structure_from_the_learned_potential": {"cubic_cell_side_angstrom": 14.497, "positions_angstrom": {"S": [[0.707, 10.185, 12.32], [14.188, 3.84, 7.328], [12.509, 4.654, 2.253], [6.741, 7.124, 3.745], [11.441, 13.818, 11.141], [0.34, 5.665, 7.845], [14.213, 2.018, 4.422], [7.029, 10.322, 6.112], [8.07, 11.043, 0.384], [11.303, 2.424, 8.618], [6.113, 5.488, 2.729], [3.595, 13.414, 13.864], [14.298, 13.613, 12.828], [13.273, 0.187, 11.429], [11.618, 10.048, 9.144], [9.239, 14.106, 13.784], [12.962, 8.822, 10.038], [1.475, 14.026, 6.234], [13.61, 1.121, 2.629]], "Se": [[3.403, 13.56, 7.206], [10.273, 3.789, 5.402], [5.699, 12.547, 3.197], [9.381, 3.179, 9.38], [4.892, 7.7, 6.329], [11.103, 0.311, 8.046], [8.827, 9.378, 1.58], [7.118, 3.339, 11.969], [8.339, 0.746, 3.619], [13.647, 5.321, 3.977], [11.24, 7.055, 0.017], [13.851, 5.845, 12.113], [3.522, 11.184, 6.925], [6.449, 13.343, 8.718], [11.161, 9.171, 1.024], [2.406, 6.584, 2.078], [10.656, 14.264, 0.959], [3.052, 0.655, 10.242], [5.937, 8.814, 2.586], [13.11, 9.553, 12.151], [10.032, 0.77, 12.103], [5.252, 8.141, 8.62], [0.273, 0.43, 7.852], [4.473, 6.761, 11.679], [4.037, 9.415, 14.268], [10.214, 9.882, 4.598], [9.747, 5.462, 3.895], [7.355, 6.721, 14.198], [11.026, 6.878, 7.448], [9.983, 1.624, 2.212], [0.347, 10.892, 1.028], [1.302, 2.714, 12.578], [6.157, 5.129, 8.862], [6.491, 2.646, 6.486], [0.717, 14.26, 2.139], [6.068, 1.449, 0.245], [14.475, 12.142, 2.97], [1.43, 6.562, 6.112], [2.431, 8.351, 3.569], [8.695, 6.87, 7.342], [7.074, 10.379, 13.058], [5.475, 2.874, 8.602], [3.977, 10.844, 10.822], [4.275, 2.51, 1.257], [3.477, 2.386, 11.803], [1.635, 2.97, 4.07], [3.84, 5.447, 13.468], [3.646, 5.748, 6.282], [9.19, 10.382, 6.625], [0.25, 9.64, 6.595], [12.677, 11.889, 8.529], [1.352, 2.48, 8.152], [13.392, 7.674, 3.93], [14.157, 4.218, 0.761], [11.473, 0.183, 5.698], [0.565, 4.285, 10.926], [12.758, 2.984, 13.919], [4.846, 2.745, 3.554], [8.831, 10.827, 11.455], [5.593, 13.62, 0.255], [0.958, 12.234, 11.495], [11.84, 4.657, 12.435], [9.46, 6.694, 10.953], [8.925, 3.551, 13.417], [7.849, 9.544, 9.806], [6.733, 13.788, 10.997], [10.124, 8.128, 12.609], [1.75, 10.312, 8.252], [6.344, 12.37, 5.461], [3.349, 12.327, 3.197], [7.792, 4.673, 0.775], [9.618, 13.644, 4.784], [3.353, 1.329, 4.613], [13.3, 11.494, 6.315]], "Sn": [[4.748, 7.057, 0.903], [6.939, 5.87, 11.536], [4.26, 13.269, 11.52], [11.048, 7.456, 4.96], [5.693, 10.775, 8.893], [8.414, 4.272, 7.232], [2.747, 10.217, 1.789]]}}, "structure_relaxed_by_dft": {"cubic_cell_side_angstrom": 14.57, "positions_angstrom": {"S": [[0.704, 10.195, 12.415], [14.181, 3.892, 7.456], [12.531, 4.712, 2.274], [6.283, 5.985, 3.671], [11.402, 13.934, 11.431], [0.433, 5.653, 7.958], [14.325, 2.067, 4.41], [6.938, 10.223, 6.183], [8.557, 11.427, 0.159], [11.241, 2.471, 9.159], [6.419, 4.946, 1.974], [3.648, 13.481, 13.789], [14.326, 13.636, 13.029], [13.304, 0.121, 11.627], [11.687, 10.173, 9.222], [9.13, 14.53, 13.967], [13.022, 8.881, 10.055], [1.528, 14.1, 6.089], [13.808, 1.152, 2.602]], "Se": [[3.434, 13.614, 7.148], [10.698, 3.679, 5.522], [5.804, 12.064, 3.074], [9.069, 2.846, 9.489], [4.822, 7.809, 6.221], [11.352, 0.403, 8.424], [8.953, 9.787, 1.553], [6.872, 3.889, 12.748], [8.455, 0.951, 3.992], [13.69, 5.363, 4.007], [11.169, 6.999, 14.561], [13.723, 5.621, 11.825], [3.504, 11.258, 6.831], [6.413, 13.264, 8.59], [11.179, 9.088, 1.142], [2.562, 6.468, 1.861], [10.54, 14.481, 1.104], [3.009, 0.654, 10.191], [6.12, 8.057, 2.992], [13.2, 9.471, 12.198], [10.099, 0.959, 12.286], [4.878, 8.164, 8.585], [0.284, 0.352, 7.715], [5.312, 7.737, 11.781], [4.353, 9.72, 0.024], [10.065, 9.756, 4.678], [9.822, 5.326, 4.084], [7.325, 7.277, 14.031], [10.921, 6.903, 7.617], [10.06, 1.741, 2.467], [0.319, 10.953, 1.115], [1.358, 2.722, 12.672], [5.625, 5.235, 9.106], [6.531, 2.865, 6.454], [0.858, 14.335, 2.208], [6.106, 1.289, 0.256], [0.142, 12.227, 3.081], [1.356, 6.556, 6.132], [2.426, 8.186, 3.427], [8.591, 6.488, 7.612], [7.351, 10.813, 13.007], [5.741, 2.919, 8.682], [3.878, 10.962, 10.743], [4.24, 2.332, 1.143], [3.451, 2.452, 11.671], [1.655, 3.073, 4.116], [3.903, 6.25, 12.894], [3.613, 5.83, 6.105], [9.065, 10.156, 6.762], [0.215, 9.768, 6.526], [12.81, 11.98, 8.624], [1.271, 2.423, 8.11], [13.325, 7.715, 4.042], [14.162, 4.379, 0.737], [11.634, 0.397, 6.06], [0.185, 3.787, 10.87], [12.825, 2.995, 14.042], [4.878, 2.722, 3.409], [8.992, 10.78, 11.245], [5.591, 13.543, 0.199], [0.921, 12.266, 11.683], [11.735, 4.572, 12.584], [9.759, 6.656, 10.96], [8.793, 3.911, 13.967], [7.714, 9.415, 9.855], [6.771, 13.78, 10.851], [10.24, 8.181, 12.626], [1.745, 10.408, 8.165], [6.542, 12.259, 5.271], [3.439, 12.258, 3.244], [8.431, 5.88, 0.944], [9.72, 13.931, 5.185], [3.401, 1.444, 4.652], [13.315, 11.641, 6.369]], "Sn": [[4.806, 7.194, 0.682], [7.165, 5.967, 11.16], [4.302, 13.367, 11.431], [11.015, 7.397, 5.111], [5.641, 10.718, 8.854], [8.75, 3.938, 7.187], [2.695, 10.204, 1.85]]}}, "run_times": ["melt and quench on a learned NEP in LAMMPS, and an anneal on PET-MAD-S 1.6, 6 runs (100 atoms): 796 to 1,321 s each on 4 vCPUs (AMD EPYC, Intel Xeon).", "r²SCAN+rVV10 relaxation in VASP, 6 runs (100 atoms): 1,317 to 3,665 s each on 16 vCPUs (AMD EPYC, Intel Xeon).", "r²SCAN response to a field in VASP, 4 runs (100 atoms): 1,843 to 4,158 s each on 16 vCPUs (AMD EPYC, Intel Xeon).", "r²SCAN+rVV10 force constants in VASP, 4 runs (100 atoms): 521 to 1,025 s each on 16 vCPUs (AMD EPYC, Intel Xeon).", "r²SCAN+rVV10 elastic constants in VASP, 6 runs (100 atoms): 988 to 2,553 s each on 16 vCPUs (AMD EPYC, Intel Xeon).", "HSE06 levels in VASP, 4 runs (100 atoms): 239 to 290 s each on 16 vCPUs (AMD EPYC).", "r²SCAN optical spectrum in VASP, 4 runs (100 atoms): 475 to 911 s each on 16 vCPUs (AMD EPYC, Intel Xeon)."]}